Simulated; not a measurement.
{"formula": "TiNbAuZn", "space_group": "Pmmm", "property": "relaxed structure and formation energy", "method": {"name": "r²SCAN", "program": "our DFT code", "known_error": "On alloys and other crystals with few anions or none in our tests, it missed measured formation enthalpies by 0.05 eV per atom and volumes by 1.5% on average. Its competing phases and elements may have used any of our builds. Put on one zero, their energies agreed within 0.13 meV per atom in nine of ten, but about one magnetic run in fifty ended in another state."}, "notes": ["A learned potential took the relaxation's first steps, and DFT finished it. No distortion of lower symmetry was looked for, except any that an order of spins or orbitals brings, so the crystal may be unstable against one.", "The values with spin–orbit coupling rest on a further run, with no atom moved and the spins started along c. All the others leave it out. In our tests on six compounds, our DFT code and VASP differed by 0.01 eV per atom on average in the coupling's effect on the formation energy.", "The hull is built from a list of measured and predicted phases of these elements, in the same method. Most of those were relaxed by a learned potential and then loosely by DFT, which in a few left the potential's cell as it was.", "In our tests the cohesive energies of 22 transition metals missed by 0.4 eV per atom on average, and a compound carries its elements' errors in proportion.", "The states at the Fermi level are averaged over about 0.1 eV.", "Our list of phases has no other structure of this formula, so none was compared."], "caution": "Some of these results are doubtful; see the notes after them.", "structure": {"cell": {"a": 3.879, "b": 4.078, "c": 4.111}, "sites": [["Ti", "1a", 0, 0, 0], ["Nb", "1f", 0.5, 0.5, 0], ["Au", "1d", 0.5, 0, 0.5], ["Zn", "1g", 0, 0.5, 0.5]], "relaxed_in": "r²SCAN", "before_relaxation": {"source": "a calculated one from the Alexandria database", "space_group": "Pmmm", "cell": {"a": 3.888, "b": 4.122, "c": 4.143}, "sites": [["Ti", "1a", 0, 0, 0], ["Nb", "1f", 0.5, 0.5, 0], ["Au", "1d", 0.5, 0, 0.5], ["Zn", "1g", 0, 0.5, 0.5]]}}, "values": {"formation_energy_eV_per_atom": -0.249, "energy_above_hull_meV_per_atom": 85, "cohesive_energy_eV_per_atom": 4.25, "band_gap_eV": 0.0, "states_at_fermi_level_per_eV_per_atom": 0.71, "unenhanced_sommerfeld_coefficient_mJ_per_K2_per_mol_of_atoms": 1.68, "density_g_per_cm3": 10.29, "volume_Å3_per_atom": 16.26, "magnetic_order": "antiferromagnetic", "kind_of_order_is_decided_in_this_method": false, "net_moment_μB_per_formula_unit": 0.0, "formation_energy_with_spin_orbit_eV_per_atom": -0.277, "band_gap_with_spin_orbit_eV": 0.0, "states_at_fermi_level_with_spin_orbit_per_eV_per_atom": 0.69, "dimensions_of_bonding": 3, "is_polar": false, "nearest_neighbours_Å": {"Au–Zn": 2.81, "Ti–Nb": 2.81}, "neighbours": {"Ti": "4 Nb at 2.81 Å, 4 Au at 2.83 Å and 4 Zn at 2.90 Å [cuboctahedron]", "Nb": "4 Ti at 2.81 Å, 4 Zn at 2.83 Å and 4 Au at 2.90 Å [cuboctahedron]", "Au": "4 Zn at 2.81 Å, 4 Ti at 2.83 Å and 4 Nb at 2.90 Å [cuboctahedron]", "Zn": "4 Au at 2.81 Å, 4 Nb at 2.83 Å and 4 Ti at 2.90 Å [cuboctahedron]"}, "shortest_distances_of_other_pairs_Å": {"Ti–Ti": 3.88, "Nb–Nb": 3.88, "Au–Au": 3.88, "Zn–Zn": 3.88}, "lowest_mixture_of_other_formulas": [{"formula": "TiAu", "space_group": "Pmma", "share_of_atoms": 0.471, "formation_energy_eV_per_atom": -0.478, "structure_is_from": "the Materials Project"}, {"formula": "Nb6Zn7", "space_group": "R-3m", "share_of_atoms": 0.464, "formation_energy_eV_per_atom": -0.204, "structure_is_from": "the Materials Project"}, {"formula": "Ti3Nb3Au2", "space_group": "R32", "share_of_atoms": 0.039, "formation_energy_eV_per_atom": -0.301, "structure_is_by_analogy": true}, {"formula": "Nb13Au3", "space_group": "Pmmm", "share_of_atoms": 0.026, "formation_energy_eV_per_atom": -0.11, "structure_is_by_analogy": true}], "energy_above_that_mixture_meV_per_atom": 85}, "notes_on_the_results": {"notes": ["The formation energy is relative to ω-Ti (lower in r²SCAN than its usual form), bcc Nb, fcc Au and hcp Zn.", "The magnetic order is undecided, since the lowest states are too close to rank with confidence. Only some starts reach its moments, and DFT often gives such a metal moments that the real one lacks, so this one's may not be real."]}, "run_times": {"relaxation_and_ground_state": ["The learned potential PET-MAD, first guess at the structure, which DFT may not use (4 atoms): 21 s on 4 vCPUs (AMD EPYC).", "Our DFT code, r²SCAN single point, 15 runs: from 6 s (4 atoms, 500 k-points, light settings) to 18 s (8 atoms, 252 k-points, spin-polarised, light settings) on 4 vCPUs (AMD EPYC), summing to 3.1 min.", "Our DFT code, r²SCAN single point (8 atoms, 1,536 k-points, spin-polarised): 22 s on 16 vCPUs (AMD EPYC).", "Our DFT code, r²SCAN relaxation (4 atoms, 588 k-points, 5 steps): 14 s on 4 vCPUs (AMD EPYC).", "Our DFT code, r²SCAN relaxation, 3 runs (5 steps): from 13 s (4 atoms, 3,168 k-points) to 53 s (8 atoms, 1,536 k-points, spin-polarised) on 16 vCPUs, summing to 87 s.", "Our DFT code, r²SCAN single point with band energies (8 atoms, 1,536 k-points, bands at 274 k-points, spin-polarised): 36 s on 16 vCPUs (AMD EPYC).", "Our DFT code, r²SCAN single point with density of states (8 atoms, 175 k-points, 1,400-point k-mesh for the density of states, spin-polarised): 10 s on 16 vCPUs (AMD EPYC).", "Our DFT code, r²SCAN+SOC single point with density of states (8 atoms, 175 k-points, 1,400-point k-mesh for the density of states): 42 s on 16 vCPUs (AMD EPYC).", "Together these used 67 vCPU-minutes."]}}